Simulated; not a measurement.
{"formula": "LaMgInSn", "space_group": "Pmmm", "property": "optical response and colour of a metal", "method": {"name": "r²SCAN", "program": "dft", "known_error": "In our tests on 21 metals, its reflectance near 633 nm missed the measured one by 4 percentage points in the median, but by 19 to 28 in copper, TiN and AuAl₂, and in an earlier test by 38 in VN."}, "notes": ["The spectrum is that of independent particles, without local fields or spin–orbit coupling. The free electrons' damping isn't calculated, but taken as 0.1 eV. The transitions between bands are smeared by 0.1 eV, and their lifetimes, which would smooth peaks and dips, are left out.", "A reflectance is a flat surface's at normal incidence, and the colour is that of its mirror reflection in daylight. They and ε are means over polarisations. The film is free-standing and has that mean ε, and the sunlight is AM1.5G. The sphere is far smaller than the wavelength, and a value for a range is a mean over photon energy.", "r²SCAN misplaces the f levels of La, so the transitions from or to them are unreliable.", "The lowest plasmon is taken as the first energy at which ε₁ rises through zero with an ε₂ under 2, or under 5 if that zero is sharp. The strongest peak of energy loss can lie far higher. Over 8 eV ε₁ often grazes zero, so the plasmon can be many eV wide, and another zero could have counted. Its energy hasn't been tested against measurement."], "structure": {"cell": {"a": 4.609, "b": 4.758, "c": 4.899}, "sites": [["La", "1a", 0, 0, 0], ["Mg", "1g", 0, 0.5, 0.5], ["In", "1d", 0.5, 0, 0.5], ["Sn", "1f", 0.5, 0.5, 0]], "relaxed_in": "r²SCAN", "starting_structure": "a calculated one from the Alexandria database"}, "values": {"unscreened_plasma_energy_of_free_electrons_eV": 5.35, "least_unscreened_plasma_energy_over_polarisations_eV": 5.09, "polarisation_of_plasmon_and_onset": "none, as they are those of the mean ε", "lowest_plasmon_eV": 12.37, "interband_onset_eV": null, "reflectance_percent": {"450 nm": 61, "550 nm": 66, "633 nm": 68, "650 nm": 68}, "permittivity_at_633_nm": {"ε1": -12, "ε2": 19}, "interband_ε2": {"0.5 eV": 46, "0.75 eV": 31, "1 eV": 31, "1.25 eV": 32, "1.5 eV": 30, "2 eV": 18, "3 eV": 8.5, "5 eV": 7.9}, "plasmonic_quality_−ε1/ε2_at_633_nm": 0.63, "colour_CIELAB": {"L*": 85, "a*": -1, "b*": 5, "C*": 5}, "sunlight_absorbed_by_an_opaque_piece_percent": 33, "daylight_through_a_10_nm_film_percent": 25, "width_of_hyperbolic_range_eV": 0.0, "absorption_of_a_small_sphere_in_water_um2_per_um3": {"400 to 700 nm": 20, "700 to 1350 nm": 4.5}, "mean_interband_ε2_from_800_to_2500_nm": 33}, "ground_state": {"method": "r²SCAN", "program": "dft", "energy_above_hull_meV_per_atom": 81, "magnetic_order": "none"}, "notes_on_the_results": {"notes": ["The free electrons' plasma energy is 5.35 eV (5.5 along a, 5.1 along b and 5.4 along c). With the transitions between bands, the lowest plasmon lies at 12.37 eV, where the mean ε₁ rises through zero and ε₂, with the free electrons' part, is 0.18.", "Up to 8 eV, the mean ε₂ of the transitions between bands has a local peak of 8.0 at 5.1 eV. It is already over 1 at 0.3 eV, the lowest energy that is looked at, so no onset is given. A clear window, in which it stays under 1 just above the plasmon, is looked for only where the plasmon lies under 5 eV.", "At 633 nm, by axis, ε is −6.4 + 20i along a, −15 + 19i along b and −16 + 19i along c. Depending on the polarisation, it reflects 61% along a, 71% along b and 72% along c, a contrast of 11 points.", "The absorption of a small sphere of it in water has no strong, clear peak between 0.5 and 5 eV, but rises to 65 μm² per μm³ by 5 eV. The sphere's plasmon needs ε₁ near −3.5 and a small ε₂.", "From 4.17 eV to 4.54 eV, ε₁ is negative for one polarisation and positive for another. But to count as hyperbolic it has to be larger in size than ε₂ in both, and no such range is 0.05 eV wide. Within that stretch it comes nearest at 4.32 eV, where ε is 0.36 + 7.3i along a, −0.62 + 7.4i along b and −3.7 + 6.9i along c."]}, "run_times": {"this_property": ["r²SCAN single point with independent-particle optics (4 atoms, 588 k-points, 294-point k-mesh for the optics, 68 bands, k·p interpolation between the k-points): 48 s on 4 vCPUs (AMD EPYC)."]}}